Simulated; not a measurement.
{"formula": "Cs2TlMo3F12", "space_group": "C2/m", "property": "magnetic ground state among collinear orders", "method": {"name": "r²SCAN+U (U = 2.7 eV on Mo)", "program": "dft", "known_error": "On oxides and halides with a U in our tests, it told rightly whether a magnet has a net moment or is an antiferromagnet in 158 of 184, missed measured ordered moments by 0.3 μB on average, and gave an order to 10 of 11 that really have none. Its competing phases and elements may have used any of our builds. Put on one zero, their energies agreed within 0.13 meV per atom in nine of ten, but about one magnetic run in fifty ended in another state."}, "notes": ["The moments are spins alone, and a site's is that within a sphere whose radius is about 0.4 of its atom's shortest bond. That holds only a third to three quarters of a 4d or 5d ion's spin.", "A label such as Mo2 counts that element's sites, in the structure's order.", "The values with spin–orbit coupling rest on a further run, with no atom moved and the spins started along c. All the others leave it out.", "The gap in r²SCAN+U may be too narrow, but a U on Mo or W can also open a gap in a crystal that is really a metal."], "caution": "Some of these results are doubtful; see the notes after them.", "structure": {"cell": {"a": 13.623, "b": 7.776, "c": 8.196, "beta": 126.83}, "sites": [["Cs", "4i", 0.3996, 0, 0.6659], ["Tl", "2a", 0, 0, 0], ["Mo", "2c", 0, 0, 0.5], ["Mo", "4e", 0.25, 0.25, 0], ["F", "4i", 0.1152, 0, 0.419], ["F", "4i", 0.2583, 0, 0.1003], ["F", "8j", 0.0997, 0.2007, 0.7019], ["F", "8j", 0.1283, 0.3029, 0.0583]], "relaxed_in": "r²SCAN+U (U = 2.7 eV on Mo)", "starting_structure": "a calculated one from the Alexandria database"}, "values": {"magnetic_order": "ferrimagnetic", "kind_of_order_is_decided_in_this_method": true, "net_moment_μB_per_formula_unit": 3.0, "magnetisation_T": 0.1, "site_moments_μB": {"Mo2": 1.69, "Mo1": -1.71, "F2": 0.05, "F1": -0.04, "F4": 0.05}, "with_spin_orbit": {"sizes_of_spin_moments_μB": {"Mo": 1.69}, "net_spin_moment_μB_per_formula_unit": 3.0}, "without_it_on_the_same_k_points": {"sizes_of_spin_moments_μB": {"Mo": 1.7}, "net_spin_moment_μB_per_formula_unit": 3.0}, "list_of_orders": [{"order": "the ground state's order (spins opposed in 2/3 of the Mo–Mo pairs at 3.91 Å, 2/3 at 6.77 Å and 2/3 at 6.82 Å)", "energy_meV_per_magnetic_atom": -0.3}, {"order": "spins opposed in 2/3 of the Mo–Mo pairs at 3.91 Å, 2/3 at 6.77 Å and 1/3 at 6.82 Å", "energy_meV_per_magnetic_atom": -0.3}, {"order": "spins opposed in 2/3 of the Mo–Mo pairs at 3.91 Å, 1/3 at 6.77 Å and 2/3 at 6.82 Å", "energy_meV_per_magnetic_atom": -0.3}, {"order": "spins opposed in 2/3 of the Mo–Mo pairs at 3.91 Å, 1/3 at 6.77 Å and 1/3 at 6.82 Å", "energy_meV_per_magnetic_atom": -0.3}, {"order": "parallel spins", "energy_meV_per_magnetic_atom": 0}]}, "ground_state": {"method": "r²SCAN+U", "program": "dft", "energy_above_hull_meV_per_atom": 6}, "notes_on_the_results": {"notes": ["By their coarse meshes of k-points, the list's energies can be several meV off.", "The crystal's relaxation began in space group R-3m with 18 atoms in the primitive cell, and didn't keep that symmetry.", "Spins are parallel out to 3.89 Å, and opposed in all of the Mo1–Mo2 pairs at 3.93 Å. The pairs that F bridges at over 140° are Mo–F–Mo at 3.93 Å (142°), all opposed.", "This is the lowest state found from seven collinear starts. The list's distances and energies, per Mo, are from rougher runs with fewer k-points, on the structure to which parallel spins first relaxed. With the two compared states relaxed and with the full k-points, this state lies 2.3 meV per Mo below parallel spins. The list leaves out further states, from 0.0 up.", "Parallel spins gain 10.0 meV per Mo by a distortion that changes the crystal's symmetry, to which an opposed order led, and the comparison allows for that."]}}